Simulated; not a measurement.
{"formula": "La4Si2O7Se3", "space_group": "I4_1/amd", "property": "point defect", "of": {"defect": "Mg on La's site", "site": ["La", "16h", 0, 0.0094, 0.3343]}, "method": {"name": "HSE06 supercell at one k-point, with the atoms held where r²SCAN left them after a search in PBEsol, and corrected for its size", "program": "VASP 6.6.1, with our DFT code for the band gap and the permittivities, and pydefect 0.10.1 for the correction", "known_error": "Only two deep acceptors' levels were checked, which were 0.06 and 0.13 eV deeper than measured; it binds localised holes less deeply than our study in r²SCAN, by up to 2 eV in the widest gaps."}, "notes": ["Charges from +1 to −1 were calculated, in a supercell of 64 atoms whose images lie 11.4 Å apart. There, at one mean-value k-point, away from Γ, VASP relaxed eleven defect structures with PBEsol, and then, with r²SCAN, the best at each charge that the defect held. A relaxation stops, often at its first step in the second functional, once it is predicted to gain under 4 meV more in the first or 8 meV in the second, and that gain is counted. One that runs out of steps may have up to 50 meV left. The size correction (after Kumagai and Oba) uses a static permittivity of 17.6 to 18.1 by axis. Of two sites it is on the one that is lowest at a charge of −1, by 0.36 eV in PBEsol. Its other charges were started only there, and on another site its levels may differ.", "This Mg has no valence electron left to give once the defect's charge is −1, so at +1 the further holes are on the host's atoms. Only the nearest neighbours are listed, so longer bonds may be left out.", "The remaining notes are on the crystal's structure and ground state.", "The gap in r²SCAN is typically 20 to 30% too narrow, by our tests."], "caution": "Some of these results are doubtful; see the notes after them.", "structure": {"origin_choice": 2, "cell": {"a": 12.307, "c": 14.75}, "sites": [["La", "16g", 0.1719, 0.4219, 0.875], ["La", "16h", 0, 0.0094, 0.3343], ["Si", "16h", 0, 0.1266, 0.0944], ["O", "8e", 0, 0.25, 0.1376], ["O", "16h", 0, 0.0274, 0.1698], ["O", "32i", 0.1155, 0.1098, 0.0421], ["Se", "4a", 0, 0.75, 0.125], ["Se", "4b", 0, 0.25, 0.375], ["Se", "16f", 0.3529, 0, 0]], "relaxed_in": "r²SCAN", "starting_structure": "a calculated one from the Materials Project"}, "values": {"host_band_gap_eV": 3.33, "stable_charges": null, "transition_levels": [{"charges": "+1/-1", "above_valence_band_eV": null, "below_conduction_band_eV": null}]}, "ground_state": {"method": "r²SCAN", "program": "our DFT code", "energy_above_hull_meV_per_atom": 0, "magnetic_order": "none"}, "notes_on_the_results": {"notes": ["VASP then ran HSE06 on four of the defect's structures and on the perfect cell, with the atoms held. Those are the states that were stable in r²SCAN or might become so, and the hybrid hasn't tested any other charge. The valence-band top is the perfect cell's highest level, moved by r²SCAN's step from its k-point to the true top, and the gap of 3.3 eV is HSE06's by our DFT code.", "As the Fermi level rises through the gap, the defect's charge seems to go from +1 to −1. (+1/−1) isn't settled: at a charge of 0, the study in r²SCAN, with self-interaction taken out, traps its hole, and the hybrid binds it less than that study does, and by under 0.6 eV if at all, on a structure from that study. Whatever that state's energy, the charges +1 and −1 cross 0.64 eV above the valence-band top and 2.69 eV below the conduction-band bottom, so the acceptor level is at least that deep. The charge of +1 may not be stable at all, since the state at a charge of 0 may lie lower.", "Counting from the valence-band top, the study from r²SCAN's energies, in the same gap, has (+1/0) unsettled at 0.31 eV; (0/−1) at 0.77 eV. That study's energy at a charge of 0 isn't plain r²SCAN's, whose self-interaction tends to spread a carrier. The trapped hole's energy is taken from its orbital, as calculated in the same structure without that carrier.", "At a charge of −1, it has 2 O at 2.06 to 2.17 Å and 3 Se at 2.78 to 2.85 Å, where La had 3 O at 2.44 to 2.55 Å and 3 Se at 3.04 Å (of which 1 O is now 3.50 Å away and 1 Se is now 3.80 Å away), and lies 0.8 Å off the site. At a charge of +1, it has 3 O at 2.00 to 2.05 Å and 2 Se at 2.66 to 3.11 Å, where La had 3 O at 2.44 to 2.55 Å and 3 Se at 3.04 Å (of which 1 Se is now 3.56 Å away), and lies 0.6 Å off the site, and one Se atom has moved 1.1 Å towards the defect's site, and two Se have formed a bond of 2.42 Å.", "With self-interaction taken out, the study in r²SCAN traps a hole 0.77 eV from the valence-band top, at a charge of 0. Methods can differ by half an eV or more on such a carrier, even on one structure.", "Much of the conduction-band bottom lies on La, whose 4f levels r²SCAN misplaces, so the defect's levels are less sure than usual.", "These further numbers aren't settled. A state at a charge of 0 isn't counted, since a carrier is bound less than in r²SCAN with its self-interaction taken out. If it is counted, then by HSE06's own states, at +1, 0 and −1, the metastable (0/−1) lies 0.38 eV above the valence-band top.", "HSE06 often makes so wide a gap too narrow, by a few tenths of an eV or, in the widest, by over 2 eV, so levels may lie further from one edge or both than is given, and one just inside the true gap may be missed."]}, "run_times": {"this_property": ["Our DFT code, r²SCAN single point (64 atoms, 2×2×2 k-mesh): 23 s on 4 vCPUs (AMD EPYC).", "Our DFT code, HSE06 single point with band energies (64 atoms, 2×2×2 k-mesh, bands at 1 k-point): 14 min on 32 vCPUs (AMD EPYC).", "Our DFT code, r²SCAN single point with band energies (64 atoms, 16 k-points, bands at 4 k-points): 23 s on 16 vCPUs (AMD EPYC).", "Our DFT code, r²SCAN DFPT Γ-point phonons, permittivity and Born charges with their ground state (64 atoms, 16 k-points, further k-points of its own for the field's response): 5.2 min on 16 vCPUs (AMD EPYC).", "pydefect, finite-size charge corrections, 25 runs: 2 to 4 s each on 4 vCPUs (AMD EPYC), summing to 67 s.", "Its runs, timed or not, include those on the perfect crystal, and the semilocal search for the defect's structures."]}}